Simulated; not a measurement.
{"material": "amorphous SiO₂/largely crystalline HfO₂ with an oxide layer of 75% Sr and 25% Eu", "family": "dipole layers between amorphous silica and largely crystalline hafnia", "design": {"dopant": "Eu", "codopant": "Sr", "share": 75}, "added_cations_1e14_per_cm2": {"Eu": 1.81, "Sr": 5.44}, "method": "Learned potentials made this structure. NEP89 quenched the two films, and PET-MAD relaxed them, and then, with every mass set to 25 u, melted the middle of the stack at 5000 K, held it at 3200 K for 4.5 ps, cooled it to 1400 K in 9 ps and then to 100 K, and relaxed it. r²SCAN in VASP at 420 eV (PAW, Γ point, dipole correction) then relaxed it for up to 12 steps, towards 0.12 eV/Å. Atoms tagged 0 stayed where the potentials put them, and those tagged 2 moved as one body. A threshold shift is the vacuum step of a blank, which is the same stack with a layer of HfO₂, less this stack's. The learned potential is poor for open 4f shells, so it melted Y in place of Eu, and only the DFT relaxation tells the two apart. There Eu is trivalent, with its 4f electrons held in the core, so their levels are left out of the gap. Our DFT code has no PAW file of Eu, Gd or Yb with 4f in the core, so VASP calculated these cells. The undoped ones are our DFT code's.", "check_against_measurements": "This method missed its check: for six elements, differences between mean shifts were 0.32 V off, where 0.25 was allowed and predicting no change gives 0.44. That supports a large change's direction, and not its size. The other quantities are unchecked. No measured shift was compared for Eu. Measured with Sr alone, in other stacks: the most negative of five caps of unknown dose (Kirsch et al., Applied Physics Letters, 2008), whose shifts were 0.25 to 0.6 V in size (Sivasubramani et al., VLSI Symposium 2007).", "limits": "There is no silicon channel, gate metal or fixed charge, and the layer was put at the interface by hand. The potentials have no explicit long-range electrostatics. PET-MAD's energies favour large dipoles more than r²SCAN's do, so it probably exaggerates differences between layers. The slab's free faces can set its gap. The melt's height is fixed by an assumed volume for each oxide, which the added thickness mostly repeats.", "note": "This is one small glass. Its step scatters from glass to glass by 0.6 to 1.2 V, depending on the layer, so only the mean of many is a prediction. A state's shares are of its weight inside VASP's PAW spheres, and another division would give other shares.", "zero_of_the_shifts": "The blank only adds HfO₂ to HfO₂, which should shift nothing, yet its vacuum step lies 0.26 ± 0.05 V from that of the stack with no layer, for an unknown cause. So the zero of these shifts is unsure by about that much, and those from the blank were mostly more negative than the measured ones.", "threshold_shift_of_all_cells_V": {"mean": -1.008, "standard_error": 0.083, "cells": 128, "mean_from_the_stack_with_no_layer": -0.743}, "r2SCAN": {"vacuum_step_hafnia_less_silica_eV": -0.226, "slab_gap_eV": 3.761, "highest_filled_state_shares": {"Si": 0.0, "O": 0.91, "Hf": 0.06, "Sr": 0.02, "Eu": 0.02}, "lowest_empty_state_shares": {"Si": 0.36, "O": 0.57, "Hf": 0.0, "Sr": 0.0, "Eu": 0.07}, "threshold_shift_V": -1.569, "largest_force_left_eV_per_angstrom": 0.339, "dopants": {"Eu": {"effective_coordination_number": 6.13, "oxygen_bond_angstrom": 2.348, "share_of_its_oxygens_on_Si": 0.58, "share_of_its_oxygens_on_Hf": 0.58}, "Sr": {"effective_coordination_number": 4.79, "oxygen_bond_angstrom": 2.537, "share_of_its_oxygens_on_Si": 0.26, "share_of_its_oxygens_on_Hf": 0.78}}, "Si_O_Si_bridges": 43, "oxygens_on_one_Si": 10, "O_O_bonds": 0}, "structure_from_the_learned_potentials": {"cell_angstrom": [10.5, 10.5, 29.0], "elements": "Si O O Si O O Si O O O O O O O O O O O Si Si O Si O O O O Si Si O O Si O O Si Si O Si O Si Si O O O O Si Si O O O O O O O Si Si O O O Si Si Si O O Si O O O Si O O O Si O O O O Hf O O O O Hf O O O O Hf O O O O O O Hf O Hf O O Hf O O O O Hf Hf Hf Hf Hf O Hf Hf Hf Hf O Hf Hf Hf O Hf O O O O Hf O Hf O O O O O O O O O O Hf O O Hf O Hf O O O Sr Sr O O O Sr O Eu Sr Sr O O O O Sr Eu", "tags": "00100110100011011001000010011011101100100111100001101101110010010111010111121121111211222212122221221222112121112122112211122111221212221122211211111111111111111", "positions_angstrom": [[9.808, 4.388, 6.015], [6.827, 3.411, 7.809], [8.707, 6.798, 12.393], [0.954, 9.727, 6.462], [6.502, 7.398, 5.466], [5.045, 6.767, 9.772], [2.977, 4.467, 9.086], [2.878, 5.903, 8.371], [8.459, 7.524, 9.808], [0.759, 0.532, 5.476], [5.803, 4.938, 6.018], [9.678, 7.114, 7.47], [5.408, 5.811, 12.236], [4.529, 0.505, 11.48], [9.866, 4.404, 7.63], [3.006, 8.248, 9.387], [9.044, 1.253, 12.423], [4.779, 7.23, 7.303], [6.358, 0.833, 6.45], [8.665, 0.295, 11.219], [8.28, 4.0, 5.621], [10.03, 7.358, 5.907], [0.396, 3.266, 5.522], [7.738, 0.859, 7.349], [6.104, 4.241, 10.352], [0.888, 8.255, 5.781], [6.811, 3.658, 6.212], [1.592, 0.326, 16.44], [2.202, 9.933, 11.219], [4.859, 0.7, 7.166], [0.133, 4.306, 8.994], [1.4, 7.386, 11.515], [6.317, 2.383, 12.123], [3.263, 0.778, 7.601], [5.807, 3.332, 9.068], [2.979, 4.677, 10.668], [3.914, 7.117, 8.646], [10.159, 9.804, 7.484], [5.929, 1.244, 11.073], [6.037, 6.415, 6.661], [4.265, 3.652, 8.628], [1.7, 4.184, 12.837], [5.84, 1.796, 9.566], [1.577, 3.707, 8.73], [5.236, 7.101, 11.337], [0.844, 1.93, 6.327], [7.196, 6.24, 7.82], [6.655, 10.052, 5.469], [10.175, 5.834, 5.34], [2.479, 2.134, 11.388], [10.159, 4.789, 10.369], [2.39, 1.992, 6.89], [9.035, 9.249, 11.695], [3.051, 0.744, 10.802], [7.415, 8.677, 5.863], [1.254, 1.766, 15.796], [9.574, 5.045, 14.28], [3.16, 0.891, 9.201], [9.21, 0.554, 7.996], [8.287, 7.394, 8.238], [2.872, 3.635, 11.919], [6.299, 2.237, 5.606], [8.869, 8.301, 5.219], [2.55, 8.341, 10.997], [10.222, 1.77, 7.527], [6.564, 8.046, 11.609], [7.032, 0.096, 11.138], [5.856, 4.142, 11.995], [7.6, 8.695, 7.506], [9.132, 0.546, 9.64], [2.43, 9.941, 7.13], [8.191, 7.895, 11.36], [6.76, 7.773, 19.638], [1.604, 9.577, 15.453], [6.425, 5.123, 20.02], [6.346, 9.008, 23.77], [7.537, 5.975, 14.122], [2.607, 5.551, 19.93], [2.847, 9.01, 23.772], [7.234, 9.689, 15.194], [1.355, 8.841, 19.033], [8.108, 9.438, 19.571], [7.251, 4.554, 15.419], [4.592, 6.605, 21.767], [6.362, 10.446, 20.048], [8.265, 6.404, 17.608], [4.59, 2.607, 23.343], [9.844, 6.569, 23.728], [1.094, 9.329, 21.958], [2.844, 3.755, 23.781], [9.922, 5.286, 20.099], [6.341, 1.314, 23.714], [0.881, 2.41, 18.819], [2.844, 10.444, 22.238], [1.086, 1.359, 21.758], [6.346, 10.445, 22.241], [4.59, 1.354, 21.758], [8.161, 1.866, 18.026], [9.845, 10.449, 22.244], [9.846, 9.012, 23.776], [9.395, 7.85, 19.825], [4.595, 9.327, 21.952], [8.094, 1.358, 21.762], [4.596, 7.861, 23.348], [1.157, 0.379, 19.38], [6.934, 0.686, 16.639], [1.091, 2.607, 23.348], [9.927, 5.951, 16.152], [6.339, 3.756, 23.771], [0.787, 7.169, 19.766], [8.171, 6.193, 19.56], [9.928, 2.109, 17.148], [8.097, 7.861, 23.349], [4.018, 8.42, 19.067], [6.342, 5.195, 22.247], [2.843, 5.196, 22.254], [4.98, 6.817, 19.45], [4.334, 3.647, 12.598], [1.095, 7.863, 23.353], [9.842, 1.316, 23.719], [5.467, 1.578, 18.012], [8.888, 1.432, 15.55], [0.816, 6.271, 17.975], [9.844, 5.199, 22.255], [8.097, 6.607, 21.766], [1.536, 4.366, 18.562], [8.028, 9.441, 17.637], [6.178, 1.895, 15.262], [8.095, 4.081, 21.961], [8.098, 9.33, 21.956], [5.389, 6.536, 17.534], [2.844, 6.568, 23.724], [10.457, 4.069, 16.934], [2.84, 1.314, 23.709], [1.093, 4.082, 21.966], [6.347, 6.565, 23.719], [6.894, 7.932, 16.576], [5.474, 9.55, 17.058], [4.589, 4.078, 21.956], [8.092, 2.609, 23.348], [9.841, 3.758, 23.78], [4.503, 10.395, 18.717], [2.991, 0.249, 20.148], [1.09, 6.61, 21.77], [1.126, 6.421, 15.326], [2.581, 7.783, 16.848], [6.797, 2.441, 19.927], [2.77, 0.278, 17.575], [6.089, 7.256, 14.805], [2.962, 4.236, 17.302], [1.829, 3.959, 15.188], [7.254, 4.421, 12.789], [0.217, 5.775, 12.438], [5.454, 9.42, 13.723], [5.423, 3.909, 16.824], [3.985, 8.05, 11.83], [9.772, 0.016, 20.131], [0.244, 0.222, 17.456], [8.657, 7.361, 15.318], [9.617, 9.699, 14.565], [7.814, 2.657, 14.036]]}, "structure_after_r2SCAN": {"cell_angstrom": [10.5, 10.5, 29.0], "elements": "Si O O Si O O Si O O O O O O O O O O O Si Si O Si O O O O Si Si O O Si O O Si Si O Si O Si Si O O O O Si Si O O O O O O O Si Si O O O Si Si Si O O Si O O O Si O O O Si O O O O Hf O O O O Hf O O O O Hf O O O O O O Hf O Hf O O Hf O O O O Hf Hf Hf Hf Hf O Hf Hf Hf Hf O Hf Hf Hf O Hf O O O O Hf O Hf O O O O O O O O O O Hf O O Hf O Hf O O O Sr Sr O O O Sr O Eu Sr Sr O O O O Sr Eu", "tags": "00100110100011011001000010011011101100100111100001101101110010010111010111121121111211222212122221221222112121112122112211122111221212221122211211111111111111111", "positions_angstrom": [[9.808, 4.388, 6.015], [6.827, 3.411, 7.809], [8.86, 6.791, 12.414], [0.954, 9.727, 6.462], [6.502, 7.398, 5.466], [5.038, 6.74, 9.777], [2.971, 4.466, 9.075], [2.878, 5.903, 8.371], [8.552, 7.465, 9.791], [0.759, 0.532, 5.476], [5.803, 4.938, 6.018], [9.678, 7.114, 7.47], [5.453, 5.796, 12.266], [4.596, 0.497, 11.473], [9.866, 4.404, 7.63], [3.034, 8.27, 9.373], [9.254, 1.205, 12.315], [4.779, 7.23, 7.303], [6.358, 0.833, 6.45], [8.735, 0.249, 11.17], [8.28, 4.0, 5.621], [10.03, 7.358, 5.907], [0.396, 3.266, 5.522], [7.738, 0.859, 7.349], [6.1, 4.255, 10.321], [0.888, 8.255, 5.781], [6.811, 3.658, 6.212], [2.589, 0.22, 16.144], [2.249, 9.926, 11.232], [4.859, 0.7, 7.166], [0.12, 4.266, 9.006], [1.488, 7.398, 11.51], [6.404, 2.4, 12.101], [3.263, 0.778, 7.601], [5.805, 3.323, 9.064], [2.973, 4.672, 10.664], [3.914, 7.117, 8.646], [10.159, 9.804, 7.484], [5.992, 1.235, 11.081], [6.037, 6.415, 6.661], [4.265, 3.652, 8.628], [1.746, 3.965, 12.838], [5.861, 1.79, 9.57], [1.579, 3.71, 8.7], [5.303, 7.095, 11.343], [0.844, 1.93, 6.327], [7.196, 6.24, 7.82], [6.655, 10.052, 5.469], [10.175, 5.834, 5.34], [2.552, 2.102, 11.291], [10.211, 4.75, 10.402], [2.39, 1.992, 6.89], [9.115, 9.209, 11.627], [3.128, 0.699, 10.786], [7.415, 8.677, 5.863], [2.133, 1.603, 15.43], [9.576, 4.742, 14.275], [3.202, 0.836, 9.188], [9.21, 0.554, 7.996], [8.287, 7.394, 8.238], [2.925, 3.57, 11.861], [6.299, 2.237, 5.606], [8.869, 8.301, 5.219], [2.641, 8.346, 11.0], [10.222, 1.77, 7.527], [6.677, 7.964, 11.535], [7.109, 0.102, 11.146], [5.946, 4.148, 11.967], [7.6, 8.695, 7.506], [9.154, 0.528, 9.607], [2.43, 9.941, 7.13], [8.29, 7.824, 11.347], [7.553, 7.576, 19.293], [3.144, 9.523, 15.234], [7.152, 4.949, 19.766], [7.108, 8.796, 23.487], [7.667, 5.888, 14.051], [3.238, 5.385, 19.633], [3.609, 8.799, 23.489], [7.77, 9.506, 15.08], [2.148, 8.606, 18.693], [8.892, 9.224, 19.321], [7.104, 4.4, 15.148], [5.354, 6.394, 21.485], [7.156, 10.237, 19.807], [8.873, 5.912, 17.382], [5.352, 2.396, 23.061], [10.606, 6.358, 23.446], [1.856, 9.118, 21.676], [3.606, 3.544, 23.499], [10.694, 5.048, 19.802], [7.104, 1.103, 23.432], [1.503, 2.167, 18.495], [3.606, 10.233, 21.956], [1.848, 1.148, 21.476], [7.108, 10.234, 21.959], [5.352, 1.143, 21.475], [9.022, 1.682, 17.754], [10.607, 10.238, 21.962], [10.608, 8.801, 23.494], [10.155, 7.609, 19.477], [5.357, 9.116, 21.67], [8.856, 1.147, 21.48], [5.358, 7.65, 23.066], [1.922, 0.155, 19.028], [7.653, 0.569, 16.468], [1.854, 2.396, 23.066], [10.395, 5.68, 15.897], [7.101, 3.545, 23.489], [1.559, 6.944, 19.456], [8.927, 5.965, 19.314], [10.721, 1.86, 16.748], [8.859, 7.65, 23.066], [4.806, 8.341, 18.957], [7.104, 4.984, 21.965], [3.605, 4.985, 21.971], [5.739, 6.736, 19.321], [4.389, 3.626, 12.567], [1.857, 7.652, 23.071], [10.604, 1.105, 23.436], [6.294, 1.456, 17.917], [9.45, 1.266, 15.281], [1.494, 6.063, 17.636], [10.606, 4.988, 21.972], [8.859, 6.396, 21.484], [2.094, 4.152, 18.318], [8.704, 9.302, 17.404], [6.659, 1.517, 15.077], [8.857, 3.87, 21.679], [8.86, 9.119, 21.674], [5.86, 6.402, 17.394], [3.606, 6.357, 23.442], [11.177, 3.832, 16.582], [3.602, 1.103, 23.427], [1.855, 3.871, 21.684], [7.109, 6.354, 23.436], [7.428, 7.874, 16.406], [6.072, 9.473, 16.906], [5.352, 3.867, 21.674], [8.854, 2.398, 23.066], [10.604, 3.547, 23.498], [5.272, 10.321, 18.612], [3.678, 0.056, 19.914], [1.852, 6.399, 21.488], [1.375, 6.228, 14.739], [3.545, 7.549, 16.743], [7.789, 2.287, 19.665], [3.56, 0.331, 17.465], [6.371, 7.273, 14.79], [3.592, 4.03, 17.163], [2.799, 3.853, 14.958], [7.428, 4.46, 12.584], [0.447, 5.752, 12.576], [5.559, 9.694, 14.131], [5.988, 3.854, 17.075], [4.074, 8.071, 11.804], [10.556, -0.222, 19.831], [1.125, -0.037, 16.97], [9.011, 7.136, 15.203], [9.91, 9.576, 14.182], [8.162, 2.658, 13.857]]}, "run_times": ["melt and quench of 2 cells with the learned potential PET-MAD, 64 runs (161 atoms): 1,931 to 5,747 s each on 4 vCPUs (AMD EPYC, Intel Xeon).", "r²SCAN relaxation in VASP, 128 runs (161 atoms): 1,063 to 5,224 s each on 16 vCPUs (AMD EPYC, Intel Xeon).", "HSE06 single point in VASP, 4 runs (161 atoms): 1,303 to 2,457 s each on 16 vCPUs (AMD EPYC, Intel Xeon)."]}